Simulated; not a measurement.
{"series": "Core levels after adsorption of SiF2 on hydroxylated amorphous oxides", "what_changes": "the oxide", "about": "These values are gathered from the members' own records, and the series may have further members that aren't given here. A pair of members is compared in the methods that have both. The methods disagree on it if two put it in opposite orders, each by more than any stated margin, and it's otherwise too close to tell if one is within that margin. Signs are counted likewise. A percentage is null where the mean size is within the margin. Agreement between methods doesn't show that they're right.", "quantities": [{"quantity": "Si 2p3/2 binding energy from the clean face's vacuum level, in eV", "methods_and_checks": ["Plane-wave PAW DFT in VASP 6.6.1, as the difference of total energies with and without a core hole, corrected on a surface for the hole's periodic images. Each functional takes the same structure, which r²SCAN+rVV10 in our DFT code relaxed, mostly from a learned potential's proposal. Each element's binding energies are tied to one measured line, so the functionals' agreement on their size shows little, and it's their changes between members that test them. The runs have a frozen core, and on our test molecules r²SCAN's 2p shifts of Al, Si, P and S were on average 6 to 7% larger than all-electron PySCF's, by up to 0.6 eV, and some metals' were off by as large a share or more. A small shift whose initial- and final-state parts nearly cancel can be off by a larger one. A member with unlike atoms of an element gives the sort that its note names. Unless the quantity names an element, that atom can be of another element from one member to the next, as the one that binds comes first. Outside metals each face has its own zero, its vacuum level, so a change of binding energy between faces includes that of their potentials, and spectra wouldn't show it as it stands. Members can differ in their site and coverage, and their own records have the known errors."], "members": [{"member": "amorphous Al₂O₃ with 7.2 OH per nm²", "note": "2p3/2 of Si in SiF2, bonded to 2 F, and to O of the surface; its sort is unchecked against measurements", "r²SCAN": 107.16, "HSE06": 107.27, "PBEsol": 107.07}, {"member": "amorphous SiO₂ with 4.1 OH per nm²", "note": "2p3/2 of Si in SiF2, bonded to 2 F, and to O of the surface; its sort is unchecked against measurements", "r²SCAN": 107.96, "HSE06": 108.12, "PBEsol": 107.91}, {"member": "amorphous HfO₂ with 6.7 OH per nm²", "note": "2p3/2 of Si in SiF2, bonded to 2 F, and to O of the surface; its sort is unchecked against measurements", "r²SCAN": 106.68, "HSE06": 106.83, "PBEsol": 106.64}], "agreement": {"margin": 0.1, "all methods": {"on_each_member's_sign": {"agree": 3, "disagree": 0}, "on_each_pair's_order": {"agree": 3, "disagree": 0}}, "HSE06 against r²SCAN": {"on_each_member's_sign": {"agree": 3, "disagree": 0}, "on_each_pair's_order": {"agree": 3, "disagree": 0}, "mean_difference": 0.14, "mean_absolute_difference_as_percent_of_the_mean_size": 0.1, "mean_absolute_difference_in_changes_between_members_as_percent_of_their_mean_size": 3.9}, "PBEsol against r²SCAN": {"on_each_member's_sign": {"agree": 3, "disagree": 0}, "on_each_pair's_order": {"agree": 3, "disagree": 0}, "mean_difference": -0.06, "mean_absolute_difference_as_percent_of_the_mean_size": 0.1, "mean_absolute_difference_in_changes_between_members_as_percent_of_their_mean_size": 3.9}}}, {"quantity": "shift from free SiF2's Si bonded to 2 F, in eV", "methods_and_checks": ["Plane-wave PAW DFT in VASP 6.6.1, as the difference of total energies with and without a core hole, corrected on a surface for the hole's periodic images. Each functional takes the same structure, which r²SCAN+rVV10 in our DFT code relaxed, mostly from a learned potential's proposal. Each element's binding energies are tied to one measured line, so the functionals' agreement on their size shows little, and it's their changes between members that test them. The runs have a frozen core, and on our test molecules r²SCAN's 2p shifts of Al, Si, P and S were on average 6 to 7% larger than all-electron PySCF's, by up to 0.6 eV, and some metals' were off by as large a share or more. A small shift whose initial- and final-state parts nearly cancel can be off by a larger one. A member with unlike atoms of an element gives the sort that its note names. Unless the quantity names an element, that atom can be of another element from one member to the next, as the one that binds comes first. Outside metals each face has its own zero, its vacuum level, so a change of binding energy between faces includes that of their potentials, and spectra wouldn't show it as it stands. Members can differ in their site and coverage, and their own records have the known errors."], "members": [{"member": "amorphous Al₂O₃ with 7.2 OH per nm²", "note": "2p3/2 of Si in SiF2, bonded to 2 F, and to O of the surface; counted from free SiF2's Si bonded to 2 F; its sort is unchecked against measurements", "r²SCAN": -3.05, "HSE06": -3.09, "PBEsol": -3.11}, {"member": "amorphous SiO₂ with 4.1 OH per nm²", "note": "2p3/2 of Si in SiF2, bonded to 2 F, and to O of the surface; counted from free SiF2's Si bonded to 2 F; its sort is unchecked against measurements", "r²SCAN": -2.24, "HSE06": -2.23, "PBEsol": -2.28}, {"member": "amorphous HfO₂ with 6.7 OH per nm²", "note": "2p3/2 of Si in SiF2, bonded to 2 F, and to O of the surface; counted from free SiF2's Si bonded to 2 F; its sort is unchecked against measurements", "r²SCAN": -3.52, "HSE06": -3.52, "PBEsol": -3.55}], "agreement": {"margin": 0.1, "all methods": {"on_each_member's_sign": {"agree": 3, "disagree": 0}, "on_each_pair's_order": {"agree": 3, "disagree": 0}}, "HSE06 against r²SCAN": {"on_each_member's_sign": {"agree": 3, "disagree": 0}, "on_each_pair's_order": {"agree": 3, "disagree": 0}, "mean_difference": -0.01, "mean_absolute_difference_as_percent_of_the_mean_size": 0.6, "mean_absolute_difference_in_changes_between_members_as_percent_of_their_mean_size": 3.9}, "PBEsol against r²SCAN": {"on_each_member's_sign": {"agree": 3, "disagree": 0}, "on_each_pair's_order": {"agree": 3, "disagree": 0}, "mean_difference": -0.0433, "mean_absolute_difference_as_percent_of_the_mean_size": 1.5, "mean_absolute_difference_in_changes_between_members_as_percent_of_their_mean_size": 2.3}}}, {"quantity": "F 1s binding energy from the clean face's vacuum level, in eV", "methods_and_checks": ["Plane-wave PAW DFT in VASP 6.6.1, as the difference of total energies with and without a core hole, corrected on a surface for the hole's periodic images. Each functional takes the same structure, which r²SCAN+rVV10 in our DFT code relaxed, mostly from a learned potential's proposal. Each element's binding energies are tied to one measured line, so the functionals' agreement on their size shows little, and it's their changes between members that test them. The runs have a frozen core, and on our test molecules r²SCAN's 2p shifts of Al, Si, P and S were on average 6 to 7% larger than all-electron PySCF's, by up to 0.6 eV, and some metals' were off by as large a share or more. A small shift whose initial- and final-state parts nearly cancel can be off by a larger one. A member with unlike atoms of an element gives the sort that its note names. Unless the quantity names an element, that atom can be of another element from one member to the next, as the one that binds comes first. Outside metals each face has its own zero, its vacuum level, so a change of binding energy between faces includes that of their potentials, and spectra wouldn't show it as it stands. Members can differ in their site and coverage, and their own records have the known errors."], "members": [{"member": "amorphous Al₂O₃ with 7.2 OH per nm²", "note": "1s of F in SiF2, bonded to Si; its sort is unchecked against measurements", "r²SCAN": 690.76, "HSE06": 690.65, "PBEsol": 690.7}, {"member": "amorphous SiO₂ with 4.1 OH per nm²", "note": "1s of F in SiF2, bonded to Si; the mean of 1 at 691.24 and 1 at 691.42 in r²SCAN; its sort is unchecked against measurements", "r²SCAN": 691.33, "HSE06": 691.24, "PBEsol": 691.28}, {"member": "amorphous HfO₂ with 6.7 OH per nm²", "note": "1s of F in SiF2, bonded to Si, and to Hf of the surface; its sort is unchecked against measurements", "r²SCAN": 690.38, "HSE06": 690.29, "PBEsol": 690.32}], "agreement": {"margin": 0.1, "all methods": {"on_each_member's_sign": {"agree": 3, "disagree": 0}, "on_each_pair's_order": {"agree": 3, "disagree": 0}}, "HSE06 against r²SCAN": {"on_each_member's_sign": {"agree": 3, "disagree": 0}, "on_each_pair's_order": {"agree": 3, "disagree": 0}, "mean_difference": -0.0967, "mean_absolute_difference_as_percent_of_the_mean_size": 0.0, "mean_absolute_difference_in_changes_between_members_as_percent_of_their_mean_size": 2.1}, "PBEsol against r²SCAN": {"on_each_member's_sign": {"agree": 3, "disagree": 0}, "on_each_pair's_order": {"agree": 3, "disagree": 0}, "mean_difference": -0.0567, "mean_absolute_difference_as_percent_of_the_mean_size": 0.0, "mean_absolute_difference_in_changes_between_members_as_percent_of_their_mean_size": 1.1}}}, {"quantity": "shift from free SiF2's F bonded to Si, in eV", "methods_and_checks": ["Plane-wave PAW DFT in VASP 6.6.1, as the difference of total energies with and without a core hole, corrected on a surface for the hole's periodic images. Each functional takes the same structure, which r²SCAN+rVV10 in our DFT code relaxed, mostly from a learned potential's proposal. Each element's binding energies are tied to one measured line, so the functionals' agreement on their size shows little, and it's their changes between members that test them. The runs have a frozen core, and on our test molecules r²SCAN's 2p shifts of Al, Si, P and S were on average 6 to 7% larger than all-electron PySCF's, by up to 0.6 eV, and some metals' were off by as large a share or more. A small shift whose initial- and final-state parts nearly cancel can be off by a larger one. A member with unlike atoms of an element gives the sort that its note names. Unless the quantity names an element, that atom can be of another element from one member to the next, as the one that binds comes first. Outside metals each face has its own zero, its vacuum level, so a change of binding energy between faces includes that of their potentials, and spectra wouldn't show it as it stands. Members can differ in their site and coverage, and their own records have the known errors."], "members": [{"member": "amorphous Al₂O₃ with 7.2 OH per nm²", "note": "1s of F in SiF2, bonded to Si; counted from free SiF2's F bonded to Si; its sort is unchecked against measurements", "r²SCAN": -2.46, "HSE06": -2.46, "PBEsol": -2.51}, {"member": "amorphous SiO₂ with 4.1 OH per nm²", "note": "1s of F in SiF2, bonded to Si; the mean of 1 at -1.97 and 1 at -1.80 in r²SCAN; counted from free SiF2's F bonded to Si; its sort is unchecked against measurements", "r²SCAN": -1.88, "HSE06": -1.87, "PBEsol": -1.93}, {"member": "amorphous HfO₂ with 6.7 OH per nm²", "note": "1s of F in SiF2, bonded to Si, and to Hf of the surface; counted from free SiF2's F bonded to Si; its sort is unchecked against measurements", "r²SCAN": -2.84, "HSE06": -2.83, "PBEsol": -2.89}], "agreement": {"margin": 0.1, "all methods": {"on_each_member's_sign": {"agree": 3, "disagree": 0}, "on_each_pair's_order": {"agree": 3, "disagree": 0}}, "HSE06 against r²SCAN": {"on_each_member's_sign": {"agree": 3, "disagree": 0}, "on_each_pair's_order": {"agree": 3, "disagree": 0}, "mean_difference": 0.00667, "mean_absolute_difference_as_percent_of_the_mean_size": 0.3, "mean_absolute_difference_in_changes_between_members_as_percent_of_their_mean_size": 1.0}, "PBEsol against r²SCAN": {"on_each_member's_sign": {"agree": 3, "disagree": 0}, "on_each_pair's_order": {"agree": 3, "disagree": 0}, "mean_difference": -0.05, "mean_absolute_difference_as_percent_of_the_mean_size": 2.1, "mean_absolute_difference_in_changes_between_members_as_percent_of_their_mean_size": 0.0}}}, {"quantity": "shift from the substrate's own line, of a surface atom that the species has changed, in eV", "methods_and_checks": ["Plane-wave PAW DFT in VASP 6.6.1, as the difference of total energies with and without a core hole, corrected on a surface for the hole's periodic images. Each functional takes the same structure, which r²SCAN+rVV10 in our DFT code relaxed, mostly from a learned potential's proposal. Each element's binding energies are tied to one measured line, so the functionals' agreement on their size shows little, and it's their changes between members that test them. The runs have a frozen core, and on our test molecules r²SCAN's 2p shifts of Al, Si, P and S were on average 6 to 7% larger than all-electron PySCF's, by up to 0.6 eV, and some metals' were off by as large a share or more. A small shift whose initial- and final-state parts nearly cancel can be off by a larger one. A member with unlike atoms of an element gives the sort that its note names. Unless the quantity names an element, that atom can be of another element from one member to the next, as the one that binds comes first. Outside metals each face has its own zero, its vacuum level, so a change of binding energy between faces includes that of their potentials, and spectra wouldn't show it as it stands. Members can differ in their site and coverage, and their own records have the known errors."], "members": [{"member": "amorphous Al₂O₃ with 7.2 OH per nm²", "note": "1s of surface O bonded to H and Al, and to Si of the species; its sort is unchecked against measurements", "r²SCAN": 2.39, "HSE06": 2.37, "PBEsol": 2.29}, {"member": "amorphous SiO₂ with 4.1 OH per nm²", "note": "1s of surface O bonded to H and Si, and to Si of the species; its sort is unchecked against measurements", "r²SCAN": 0.66, "HSE06": 0.68, "PBEsol": 0.65}, {"member": "amorphous HfO₂ with 6.7 OH per nm²", "note": "4f7/2 of surface Hf bonded to 7 O, and to F of the species; its sort is unchecked against measurements", "r²SCAN": 1.0, "HSE06": 1.04, "PBEsol": 0.92}], "agreement": {"margin": 0.1, "all methods": {"on_each_member's_sign": {"agree": 3, "disagree": 0}, "on_each_pair's_order": {"agree": 3, "disagree": 0}}, "HSE06 against r²SCAN": {"on_each_member's_sign": {"agree": 3, "disagree": 0}, "on_each_pair's_order": {"agree": 3, "disagree": 0}, "mean_difference": 0.0133, "mean_absolute_difference_as_percent_of_the_mean_size": 2.0, "mean_absolute_difference_in_changes_between_members_as_percent_of_their_mean_size": 3.5}, "PBEsol against r²SCAN": {"on_each_member's_sign": {"agree": 3, "disagree": 0}, "on_each_pair's_order": {"agree": 3, "disagree": 0}, "mean_difference": -0.0633, "mean_absolute_difference_as_percent_of_the_mean_size": 4.7, "mean_absolute_difference_in_changes_between_members_as_percent_of_their_mean_size": 5.2}}}]}